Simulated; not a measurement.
{"formula": "Li3V5O8", "space_group": "C2/m", "property": "effective masses", "method": {"name": "r²SCAN+U without spin–orbit coupling or phonons, as the bare bands' conductivity masses, averaged over each edge's carriers at 300 K", "program": "The DFT code and BoltzTraP2 26.3.1", "known_error": "We have no test on magnets, whose masses depend strongly on the functional and the U."}, "notes": ["A carrier's mass is the harmonic mean over directions.", "The distance to the next band is the least at one k-point, among the states within 0.1 eV of the edge.", "A density-of-states mass is that of one band with both spins which would hold as many carriers.", "The moments are held in their order, which a real crystal may have lost at 300 K. Another order, even of nearly the same energy, can halve or double a heavy mass.", "Values are capped at 50 mₑ. A heavier mass is only rough, and the interpolation's noise can make it far too light.", "These masses can depend strongly on the U, and with the same U two codes differed by a quarter in one of our tests. Real carriers in such a crystal may hop as small polarons, which are left out.", "Coordinates of k are in the reciprocal axes of the conventional cell.", "The remaining notes are on the crystal's structure and ground state.", "In our tests on oxides, the gap in r²SCAN with a U missed measured ones by 0.5 eV on average, and was about as often too wide as too narrow.", "r²SCAN+U can choose the wrong magnetic order, or give one to a crystal that really has none.", "With a U, an order of the d orbitals can distort a crystal far more than it really does."], "caution": "Some of these results are doubtful; see the notes after them.", "structure": {"cell": {"a": 10.239, "b": 5.868, "c": 5.939, "beta": 124.48}, "sites": [["Li", "2a", 0, 0, 0], ["Li", "4e", 0.25, 0.25, 0], ["V", "2b", 0, 0.5, 0], ["V", "2c", 0, 0, 0.5], ["V", "2d", 0, 0.5, 0.5], ["V", "4f", 0.25, 0.25, 0.5], ["O", "4i", 0.2509, 0, 0.7363], ["O", "4i", 0.2525, 0, 0.2667], ["O", "8j", 0.0043, 0.2548, 0.2606]], "relaxed_in": "r²SCAN+U (U = 1 eV on V)", "starting_structure": "a calculated one from the Materials Project"}, "values": {"electron_mass_mₑ": 0.76, "electron_masses_by_direction_mₑ": {"along b": 0.3, "along c": 1.7, "normal to the bc plane": "over 50"}, "electron_density_of_states_mass_mₑ": 2.2, "effective_density_of_conduction_states_at_300_K_per_cm3": 8.3e+19, "conduction_bottom_at": "zone-boundary point k = (0.5, 0.5, 0)", "distance_to_the_next_conduction_band_of_its_spin_eV": 0.49, "distance_to_the_conduction_bottom_of_the_other_spin_eV": 0.09, "hole_mass_mₑ": 2.9, "hole_masses_by_direction_mₑ": {"along b": 1.6, "at 11° from the normal to the ab plane": 3.3, "at 11° from a": 8.8}, "hole_density_of_states_mass_mₑ": 6.6, "effective_density_of_valence_states_at_300_K_per_cm3": 4.3e+20, "valence_top_at": "zone-boundary point k = (0.5, 0.5, −0.5)", "distance_to_the_next_valence_band_of_its_spin_eV": 0.03, "distance_to_the_valence_top_of_the_other_spin_eV": 0.01}, "ground_state": {"method": "r²SCAN+U", "program": "dft", "energy_above_hull_meV_per_atom": 6, "magnetic_order": "ferrimagnetic", "kind_of_order_is_decided_in_this_method": false}, "notes_on_the_results": {"notes": ["Electrons, whose edge lies at the zone-boundary point k = (0.5, 0.5, 0): 0.30 mₑ along b, 1.74 along c and over 110 normal to the bc plane, with a harmonic mean of 0.76. Their density-of-states mass, that of one band with both spins which would hold as many carriers as all their valleys do, is 2.23 mₑ. At the edge's own wavevector, the next band of its spin lies 1.67 eV higher. Among the states within 0.1 eV of the edge, that vertical distance falls to about 0.49 eV. The other spin's edge lies about 0.09 eV higher.", "The gap of these bands, 0.25 eV, is well under HSE06's, 1.05, but HSE06 can overstate the gaps of such compounds, so either may be the nearer.", "The real crystal may be a metal, without these band edges.", "The remaining notes are on the crystal's structure and ground state.", "The crystal's structure is within 0.1 Å of space group R-3m.", "The crystal's relaxation began in space group R-3m with 16 atoms in the primitive cell, and didn't keep that symmetry.", "The magnetic order is undecided, since the lowest states are too close to rank with confidence."]}, "run_times": {"this_property": ["r²SCAN+U single point with band energies, 6 runs (16 atoms, 300 k-points, spin-polarised): from 16 s (bands at 100 k-points) to 43 s (bands at 320 k-points) on 16 vCPUs, summing to 2.7 min.", "BoltzTraP2, band interpolation and Boltzmann transport (16 atoms, 8 bands, 614 irreducible k-points): 11 s on 4 vCPUs (AMD EPYC).", "Together these used 44 vCPU-minutes."]}}